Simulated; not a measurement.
{"formula": "CsB5O8", "space_group": "P2_1/c", "property": "surface energy and band edges", "of": {"face": "(1 0 0)", "termination": "O, with O at 0.10 Å and BO at 0.45 Å beneath it as cut"}, "method": {"name": "r²SCAN on a slab, with HSE06 for the band edges that are marked so", "program": "dft", "known_error": "In our tests on ten faces, ionisation energies were on average 0.4 eV off in HSE06 and 0.8 in r²SCAN, and up to 1.1 and 1.7 too low (MgO), and seven faces' affinities 0.3 and 0.4 eV off on average, and up to 0.9 and 1.2; the surface energy is untested."}, "notes": ["The band edges are the crystal's own, and leave out the face's states in the gap.", "The slab is bare and stoichiometric. A learned potential (PET-OMat) chose its cut and starting positions, from which r²SCAN relaxed it, with its middle held. A reconstruction may have been missed.", "The remaining notes are on the crystal's structure and ground state.", "The gap in r²SCAN is typically 20 to 30% too narrow, by our tests."], "caution": "Some of these results are doubtful; see the notes after them.", "structure": {"cell": {"a": 7.127, "b": 9.652, "c": 11.428, "beta": 116.59}, "sites": [["Cs", "4e", 0.198, 0.0099, 0.2815], ["B", "4e", 0.0311, 0.7541, 0.0182], ["B", "4e", 0.2271, 0.0956, 0.628], ["B", "4e", 0.3333, 0.2176, 0.0229], ["B", "4e", 0.3544, 0.6883, 0.508], ["B", "4e", 0.3684, 0.5867, 0.3208], ["O", "4e", 0.0275, 0.1538, 0.5784], ["O", "4e", 0.1085, 0.192, 0.9446], ["O", "4e", 0.2376, 0.7045, 0.5757], ["O", "4e", 0.2509, 0.6382, 0.3809], ["O", "4e", 0.257, 0.5158, 0.2074], ["O", "4e", 0.3685, 0.1452, 0.5904], ["O", "4e", 0.4232, 0.1097, 0.125], ["O", "4e", 0.439, 0.2189, 0.9383]], "relaxed_in": "r²SCAN", "starting_structure": "a calculated one from the Materials Project", "slab": {"atoms": 168, "thickness_A": 19.1, "surface_cell": {"a": 9.65, "b": 11.43, "gamma": 90.0}}}, "values": {"surface_energy_J_per_m2": 0.25, "ionisation_energy_eV": 8.17, "electron_affinity_eV": 1.48, "ionisation_energy_hse06_eV": 9.02, "electron_affinity_hse06_eV": 1.21, "gap_at_face_eV": 6.28, "filled_surface_states_above_valence_top_eV": 0.41, "tensile_surface_stress_averaged_over_directions_N_per_m": 0.1, "outer_atoms_move_out_from_slab_middle_A": {"O": -0.31}}, "ground_state": {"method": "r²SCAN", "program": "dft", "energy_above_hull_meV_per_atom": 0, "magnetic_order": "none"}, "notes_on_the_results": {"notes": ["Relaxing forms new B–O bonds of 1.35 Å in place of severed ones.", "It moves B atoms by up to 1.3 Å, so the values are of a face that has rearranged, and may no longer end as it was cut.", "The gap is wider than any in our tests, so the band edges may be off by more than in those.", "The cut breaks 7.3 B–O (1.35 Å) and 3.6 Cs–O (3.14 Å) bonds per nm², besides 3.6 Cs–O (3.83 Å) contacts, for the two new faces together."]}, "run_times": {"this_property": ["The learned potential PET-OMat, first guess at the structure, which DFT may not use (56 atoms): 17 s on 4 vCPUs (AMD EPYC).", "The learned potential PET-OMat, screening and relaxations of candidate slabs, 4 runs: from 9.3 min (at most 128 atoms, 1 face) to 28 min (at most 200 atoms, 5 faces) on 16 vCPUs (AMD EPYC), summing to 71 min.", "r²SCAN relaxation in a fixed cell, 6 runs (cell with vacuum): from 37 s (112 atoms, 4 k-points, 8 steps) to 2.7 min (168 atoms, 4 k-points, 6 steps) on 16 vCPUs, summing to 8.2 min.", "r²SCAN single point, 12 runs: from 6 s (56 atoms, 3×3×3 k-mesh) to 82 s (168 atoms, 9 k-points, cell with vacuum) on 16 vCPUs, summing to 7.0 min.", "r²SCAN single point with band energies, 4 runs: from 5 s (56 atoms, 12 k-points, bands at 1 k-point) to 2.1 min (168 atoms, 6 k-points, bands at 17 k-points, cell with vacuum) on 16 vCPUs (AMD EPYC), summing to 5.8 min.", "HSE06 single point (56 atoms, 12 k-points): 28 s on 32 vCPUs (Intel Xeon).", "HSE06 single point, 3 runs (112 atoms, cell with vacuum): from 73 s (2 k-points) to 1.9 min (4 k-points) on 16 vCPUs (AMD EPYC), summing to 5.0 min.", "Together these used 26 vCPU-hours.", "These runs were for 3 cuts of its faces together."]}}